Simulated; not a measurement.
{"formula": "TiV6Mn2", "space_group": "C2/m", "property": "Bader charges", "method": {"name": "r²SCAN, with Bader's analysis of the density", "program": "our DFT code", "known_error": "In our tests on over 100 crystals, our DFT code's and VASP's mean charges of an element differed by 0.01 e in the median, and by about 0.3 e at most, in perchlorates, where our DFT code's match a calculation with all the electrons."}, "notes": ["Sites are numbered by element in the order of the structure's list, and are given only where an element's atoms differ by 0.05 e or more.", "A Bader charge is not an oxidation state: in a salt it's usually smaller, and in an alloy it also counts how the atoms share the space.", "Our own script averages the atoms' charges, and gives any maximum of the density on a bond between two like atoms of a non-metal or metalloid to those atoms.", "Electrons between the atoms, as in an electride, count as an atom's unless the density has a maximum there."], "structure": {"cell": {"a": 9.488, "b": 2.915, "c": 8.943, "beta": 110.84}, "sites": [["Ti", "2a", 0, 0, 0], ["V", "4i", 0.006, 0, 0.3291], ["V", "4i", 0.3222, 0, 0.1169], ["V", "4i", 0.3299, 0, 0.4364], ["Mn", "4i", 0.3314, 0, 0.7709]], "relaxed_in": "r²SCAN", "starting_structure": "a calculated one from the Alexandria database"}, "values": {"mean_charges_e": {"Ti": 1.05, "V": 0.21, "Mn": -1.14}, "charges_of_unlike_sites_e": {"V1": 0.21, "V2": 0.12, "V3": 0.29}, "mean_basin_volumes_Å3": {"Ti": 10.3, "V": 12.4, "Mn": 15.5}}, "ground_state": {"method": "r²SCAN", "program": "our DFT code", "energy_above_hull_meV_per_atom": 38, "magnetic_order": "none"}, "run_times": {"this_property": ["Our DFT code, r²SCAN single point with Bader charges (9 atoms, 864 k-points): 17 s on 16 vCPUs (AMD EPYC)."]}}